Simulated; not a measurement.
{"film": "amorphous In–Ge oxide (In:Ge = 5:1)", "defect": "an oxygen vacancy", "series": "Oxygen vacancies in amorphous In–Ge oxide (In:Ge = 5:1), from site to site", "method": "Plane-wave PAW DFT in our DFT code, at the one k-point (¼, ¼, ¼) and at the film's own fixed lattice. r²SCAN found the structures, with the middle of a smooth cutoff at 330 eV in the searches and then at 540 eV. HSE06, DD-PBE0 and HISS are single points at those structures, at 510 eV. DD-PBE0 has 1/ε∞ = 0.26 of exact exchange, by the film's calculated ε∞, and HISS is a double range-separated hybrid. An even number of electrons was relaxed without spin, and then tested for a lower magnetic state in r²SCAN, but in the hybrids only at saddles with a narrow gap. \"HSE06, relaxed\" is no single point, but has each structure converged again in HSE06. At each charge DFT relaxed starting structures about the site, and for a full shell that stayed there a learned potential proposed more. The lowest form at the site was taken, which needn't be the lowest in the cell. Where hops were searched, it then settled, step by step, into any lower minimum that it reaches with its electrons kept, either over less than 0.2 eV or, if that minimum is no hop away, by a way no higher than its lowest hop. Values are for the settled form unless they say otherwise. A vacancy lies at that O site of the perfect film which is left over when all O are matched to those by the least movement, so it can move while trapped electrons stay on some of the same metals. An ionised one often settles at another site, and its main level then includes that move. Annealing, which wasn't done, would let an ionised one find lower sites and the glass close up further about it, and so raise its levels. Where no other start held two electrons, some moved metals or an O by 1 to 3 Å to make room for them, and how fast such a form arises is unknown. A formation energy has the Fermi level at the conduction edge, counts O from ½O₂ and H from ½H₂ at rest, and has Kumagai and Oba's correction for a charge's images. A level (q/q′) is the Fermi level at which those charges tie. Levels are counted from the same method's conduction edge in the perfect cell, with its atoms at rest, so a negative one is in the gap and a positive one in the band. That edge is at Γ, from a 2×2×2 mesh. Electrons that spread over more than a quarter of the atoms are the band's, and give no value. Atoms' shares and charges, lengths and harmonic wavenumbers are r²SCAN's. A free energy adds the ideal gas and three modes for each atom that comes or goes, and no other change in the film's vibrations or edges. To see whether the glass itself had relaxed, each full shell's form was undone, with any missing O put back in the best of up to 25 holes. A form one hop away wasn't, and may include such a gain. It's the end of one of the lowest few hops, and others may end lower. A metal counts as bonded to O and to H within 2.65 and 2.45 Å for In and 2.35 and 2.1 Å for Ge. A bond to O is broken or made if it passes that by 0.15 Å on both sides. Coordinates are in Å from the O, the vacant site, the H or the middle of two H.", "film's_making": "The film is modelled by 6 cubic and periodic cells of 155 atoms, with no surface and no hydrogen of their own. They're fully oxidised (In at +3, Ge at +4), so no cation dopes them, and they have no carriers. A learned potential cooled each from a melt, at 30 K/ps from 1,900 to 700 K, at no pressure. Its cations began mixed at random, and cells so small can't show whether they would separate. 1 more of this film's cells was dropped for beginning to crystallise. r²SCAN relaxed the cells to zero pressure, though a cube keeps a shear stress, mostly of 1 to 2 GPa, and aged them: it put a vacancy (neutral, and +2) or a proton at each O, or a hydride beside each metal atom, relaxed, undid that and relaxed again, and kept forms that were over 0.04 eV lower with no O–O or metal–metal bond. A wider search can still find lower ones. A sputtered or ALD film isn't made so, and its structure may differ.", "known_errors": "A random sample of defects was repeated, across some tens of amorphous oxides of In or Sn with various other cations. At the same structures, 34 r²SCAN levels differed in VASP by 0.03 eV, and 70 formation energies by 0.05 (root mean squares; 2 and 4% of the gap). From each method's conduction edge, 136 levels lay on average 0.53 eV higher in r²SCAN than in the RPA with G₀W₀'s edge, and 0.38 higher in HSE06 (20 and 14% of G₀W₀'s gap). DD-PBE0's and HISS's differed from the RPA's by 2 and 4% of it (root mean squares), though their gaps are 19 and 23% wider. None of those was a one-electron level, or that of a hydroxyl's own search. The following tests are of the same methods in amorphous In–Ga–Zn oxides, and not in this film. At 34 sites r²SCAN's search was repeated with twice the effort and another seed. Of their 60 forms, 49 kept their energy within 0.05 eV. Seven came out lower, by up to 0.4 eV (about 30% of r²SCAN's gap), and four higher, by up to 0.75. Forms in five compositions were relaxed again in cells eight times as large, in r²SCAN at the lower cutoff and with no new search. Some bare vacancies then gave their electrons to the band, and fell by 0.4 to 1.5 eV (30% of r²SCAN's gap or more), so the small cell can hold forms that a film wouldn't. They were all three neutral ones whose filled level lay within 0.3 eV of the conduction edge, three of 13 from there to 0.7, and seven of nine at +1 within 0.6, but none of 13 deeper forms. With electrons kept at the defect, 39 levels moved by 0.05 eV (root mean square; 4% of that gap), and 81 formation energies by 0.06, but 20 others, in which more than five atoms move over 0.5 Å, by 0.18 (15%). Where the ionised vacancy barely stays at its site, how far it settles depends on the search. ", "lab_check": "Nothing that this method gives for defects in this film has been checked against measurements. Against six measured amorphous oxides with Sn or Mg, HSE06's gaps were on average 31% too narrow, and HISS's and DD-PBE0's 12 and 15% off (root mean squares). What follows is of the same method in oxides of In, Ga and Zn alone. We found no measured thermodynamic level or formation energy of this defect in an amorphous film, so those and their trends with composition are unchecked. In crystalline ZnO, each method makes the vacancy deep, with no stable +1 charge, as is observed. Its filled level's depth there was 32% (1.0 eV) less than its absorption peak's energy in HSE06, which misses our bar of 0.8 eV, and 9 to 11% less in DD-PBE0 and HISS. With no bar set, 53 neutral vacancies' filled levels in amorphous InGaZnO₄ were compared with the mean optical depths of states in two sorts of transistor, which were put down to vacancies only by comparison with DFT. On average HSE06's were 17 and 31% too shallow, DD-PBE0's 36 and 13% too deep, and HISS's within 15%. HSE06's gap of amorphous InGaZnO₄ is 21% under measured ones, and DD-PBE0's and HISS's are 8 to 9% over.", "cell": {"atoms": "In50 Ge10 O95", "side_Å": 12.7, "film's_density_g/cm³": 6.45}, "site": "cell 6, site 115 (In3), an O that was chosen at random, apart from its cell's others", "that_O_in_the_perfect_film": {"its_metals_(and_how_many_O_each_has)": "In at 1.99 Å (4 O), In at 2.14 Å (6 O), In at 2.14 Å (6 O)", "Bader_charge_e": -1.25, "electron's_potential_energy_over_the_mean_at_O_eV": 0.14, "atoms_within_3.5_Å_xyz": "O 0.00 0.00 0.00; In 1.20 1.39 0.76; In -2.08 0.36 0.33; In 0.01 -0.32 -2.12; O -1.90 0.63 -1.95; O -0.40 -2.33 -1.59; O -2.11 -1.77 1.00; O -1.57 2.54 0.19; O 2.04 0.49 -2.12; O -0.60 0.04 3.00; O 1.42 -2.35 1.53; In -0.57 -1.99 2.45; O 3.15 0.50 0.60; In 1.47 -3.03 -0.49; O 0.45 2.52 2.31; Ge 3.33 -0.09 -1.07"}, "cell's_gap_eV": {"r²SCAN": 1.12, "HSE06": 2.08, "DD-PBE0": 2.87, "HISS": 3.01, "HSE06, relaxed": 2.17}, "calculated_static_permittivity_in_the_correction": 15.0, "charges": [{"charge": "+2", "starting_structures": "27, of which 5 went to another place or bonding", "has_settled_at_another_O_site": {"its_metals_(and_how_many_O_each_has)": "In at 2.10 Å (5 O), In at 2.11 Å (6 O), In at 2.17 Å (6 O)", "Bader_charge_e": -1.27, "electron's_potential_energy_over_the_mean_at_O_eV": 0.55}, "from_the_chosen_site_Å": 3.06, "film's_change": {"furthest_move": "O by 3.16 Å", "move_over_0.5_Å": "21 O, 12 In and 1 Ge", "bonds_broken": "18 In–O", "bonds_made": "19 In–O and 1 Ge–O"}, "atoms_within_3.5_Å_xyz": "O -0.43 0.30 1.80; In 1.55 0.63 1.23; O 1.55 -1.46 0.58; O 1.16 1.97 -0.55; In -2.30 -0.10 0.91; O -2.09 1.04 -0.85; O -1.24 -1.87 -1.85; In 0.49 -2.75 -0.81; In -1.20 0.30 -2.68; O 0.82 0.01 -3.06; In -0.95 2.97 -0.72; In 2.14 1.35 -2.29", "formation_energy_eV": {"r²SCAN": 0.97, "HSE06": 1.11, "DD-PBE0": 1.82, "HISS": 2.24}, "of_which_the_images'_correction_in_r²SCAN_eV": 0.23, "formation_energy_at_the_chosen_site,_before_it_settles_eV": {"r²SCAN": 2.62, "HSE06": 2.75, "DD-PBE0": 3.47, "HISS": 3.93, "HSE06, relaxed": 2.78}}, {"charge": "+1", "starting_structures": "2, of which 1 gave electrons to the conduction band", "trapped_electrons": {"of_the_highest_filled_level": "In with 3 O has 33% (and gains 0.50 e)"}, "film's_change": {"furthest_move": "O by 0.38 Å", "bonds_broken": "1 In–O"}, "trapped_electrons'_Kohn–Sham_level_eV": {"r²SCAN": -0.78, "HSE06": -1.31, "DD-PBE0": -2.05, "HISS": -1.96}, "formation_energy_eV": {"r²SCAN": 3.09, "HSE06": 2.98, "DD-PBE0": 3.34, "HISS": 3.66}, "of_which_the_images'_correction_in_r²SCAN_eV": 0.1}, {"charge": "0", "starting_structures": "27, of which 2 gave electrons to the conduction band", "trapped_electrons": {"of_the_highest_filled_level": "In with 3 O has 30% (and gains 0.85 e), In with 5 O has 5% (and gains 0.15 e)", "closest_of_those_metals": "In–In at 3.21 Å, against 3.55 in the perfect film"}, "film's_change": {"furthest_move": "In by 0.40 Å"}, "atoms_within_3.5_Å_xyz": "In 0.87 1.22 0.63; In 0.09 -0.28 -2.11; In -2.13 0.35 0.38; O -1.82 0.52 -1.77; O -0.26 -2.23 -1.45; O -1.95 -1.72 0.97; O -1.60 2.54 0.19; O 2.10 0.47 -2.17; O -0.61 0.00 3.01; O 1.44 -2.33 1.54; O 3.13 0.51 0.62; In -0.53 -2.03 2.50; O 0.39 2.48 2.31; In 1.52 -3.05 -0.48", "trapped_electrons'_Kohn–Sham_level_eV": {"r²SCAN": -0.54, "HSE06": -1.04, "DD-PBE0": -1.75, "HISS": -1.54, "HSE06, relaxed": -1.04}, "formation_energy_eV": {"r²SCAN": 2.85, "HSE06": 2.55, "DD-PBE0": 2.59, "HISS": 2.91, "HSE06, relaxed": 2.55}}], "level_(+2/0)_from_the_conduction_edge_eV": {"r²SCAN": 0.94, "HSE06": 0.72, "DD-PBE0": 0.38, "HISS": 0.34}, "stable_charge_at_the_conduction_edge,_before_any_hop": {"r²SCAN": "+2", "HSE06": "+2", "DD-PBE0": "+2", "HISS": "+2"}, "those_methods_agree_on_it": true, "levels_with_every_charge_at_the_chosen_site_eV": {"(+2/0)": {"r²SCAN": 0.11, "HSE06": -0.1, "DD-PBE0": -0.44, "HISS": -0.51, "HSE06, relaxed": -0.12}, "(+2/+1)": {"r²SCAN": 0.46, "HSE06": 0.22, "DD-PBE0": -0.12, "HISS": -0.27}, "(+1/0)": {"r²SCAN": -0.24, "HSE06": -0.42, "DD-PBE0": -0.76, "HISS": -0.75}}, "correlation_energy_U_there,_the_second_electron's_level_less_the_first's_eV": {"r²SCAN": -0.7, "HSE06": -0.64, "DD-PBE0": -0.63, "HISS": -0.47}, "notes": ["At charge +2, relaxing in HSE06 led to another structure, with a move of 0.9 Å, so that has no value.", "At charge +2, the film doesn't go back once the defect is undone, but in r²SCAN stays 0.20 eV over where it began.", "At charge +1, relaxing in HSE06 led to another structure, with a move of 0.7 Å, so that has no value."], "note_on_the_runs": "A run of rough relaxations has up to four, with the time of all and the steps of the longest.", "run_times": ["rough r²SCAN relaxations of a search, in our DFT code, 39 runs (154 to 155 atoms): 79 to 2,695 s each on 4 vCPUs (AMD EPYC, AMD EPYC 9755, Intel Xeon).", "relaxations with a learned potential, and not DFT, 2 runs (154 atoms): 6 to 10 s each on one shared H100.", "r²SCAN relaxation and single point, in our DFT code, 6 runs (154 to 155 atoms): 177 to 680 s each on 8 vCPUs (AMD EPYC 9755, Intel Xeon).", "single points in HSE06, DD-PBE0, HISS, with the search for lower states, in our DFT code, 5 runs (154 to 155 atoms): 35 to 87 s each on one H100.", "HSE06 relaxation and single point, in our DFT code, 5 runs (154 to 155 atoms): 21 to 58 s each on one H100.", "the molecule O₂ in each method, in our DFT code (2 atoms): 46 s on one H200.", "r²SCAN force constants by finite differences, in our DFT code (155 atoms): 198 s on 8 vCPUs (AMD EPYC 9755).", "single points in r²SCAN, HSE06, DD-PBE0, HISS, with the search for lower states, in our DFT code (155 atoms): 114 s on one H100.", "single points in HSE06, with the search for lower states, in our DFT code (155 atoms): 34 s on one H100."]}